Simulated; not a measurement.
{"series": "A molecule breaks one of its bonds on a bare surface (the etchant: CF₃I)", "what_changes": "the surface and its site", "about": "These values are gathered from the members' own records, and the series may have further members that aren't given here. A pair of members is compared in the methods that have both. The methods disagree on it if two put it in opposite orders, each by more than any stated margin, and it's otherwise too close to tell if one is within that margin. Signs are counted likewise. A percentage is null where the mean size is within the margin. Agreement between methods doesn't show that they're right.", "quantities": [{"quantity": "the barrier from the lowest earlier minimum on the surface to the saddle, in eV", "methods_and_checks": ["Plane-wave PAW DFT on slabs in the DFT code, with no zero-point terms. A learned potential proposed the structures, r²SCAN+rVV10 converged them, and any other method is a single point on those. This sort of step hasn't been checked against measurements. Where 17 saddles from the same search were set against experiments, mostly for small molecules on silicon and metals, r²SCAN+rVV10's energy from the gas was off by 0.38 eV on average (70% of their mean size), and too low in 16. RPBE has no dispersion term, so can put a state that dispersion binds, as it does a large adsorbed molecule, far too high. The methods' agreement is therefore also counted without it."], "members": [{"member": "bare 4H-SiC(11-20)", "note": "Its own record lists a doubt. Its path leads to CF₂ (near the surface, with no covalent bond to it) + F (on 1 Si) + I (on 1 C and 1 Si), in a form 1.75 eV above the lowest product found in r²SCAN+rVV10. The barrier to that one wasn't calculated.", "r²SCAN+rVV10": 0.31, "HSE06-D3(BJ)": 0.46, "rev-vdW-DF2": 0.29, "RPBE": 0.54, "ωB97M-V": 0.43}, {"member": "bare GaP(110)", "note": "Its own record lists a doubt. Its path leads to CF₂ (on 1 Ga) + F (on 1 Ga) + I (on 1 P), in a form 1.63 eV above the lowest product found in r²SCAN+rVV10. The barrier to that one wasn't calculated.", "r²SCAN+rVV10": 1.32, "HSE06-D3(BJ)": 1.55, "rev-vdW-DF2": 1.19, "RPBE": 1.45, "ωB97M-V": 1.59}, {"member": "bare InAs(110)", "note": "Its path leads to CF₃ (on 1 In) + I (on 1 As), in a form 1.30 eV above the lowest product found in r²SCAN+rVV10. The barrier to that one wasn't calculated.", "r²SCAN+rVV10": 0.94, "HSE06-D3(BJ)": 1.06, "rev-vdW-DF2": 0.83, "RPBE": 0.98, "ωB97M-V": 1.27}, {"member": "bare InP(110)", "note": "Its path leads to CF₃ (on 1 In) + I (on 1 P), in a form 1.58 eV above the lowest product found in r²SCAN+rVV10. The barrier to that one wasn't calculated.", "r²SCAN+rVV10": 0.94, "HSE06-D3(BJ)": 1.05, "rev-vdW-DF2": 0.85, "RPBE": 1.01, "ωB97M-V": 1.22}, {"member": "bare NiO(100)", "note": "Its own record lists a doubt. Its path leads to CF₃ (near the surface, with no covalent bond to it) + I (on 2 Ni), in a form 2.24 eV above the lowest product found in r²SCAN+rVV10. The barrier to that one wasn't calculated.", "r²SCAN+rVV10": 1.06, "HSE06-D3(BJ)": 1.79, "rev-vdW-DF2": 0.76, "RPBE": 0.9}, {"member": "bare Si(111), with adatoms and rest atoms (2×2)", "note": "Its own record lists a doubt.", "r²SCAN+rVV10": 0.33, "HSE06-D3(BJ)": 0.39, "rev-vdW-DF2": 0.28, "RPBE": 0.44}, {"member": "bare amorphous HfO₂", "note": "Its own record lists a doubt. Its path leads to CF₃ (on 1 Hf and 1 O) + I (on 1 Hf), in a form 0.99 eV above the lowest product found in r²SCAN+rVV10. The barrier to that one wasn't calculated.", "r²SCAN+rVV10": 1.74, "HSE06-D3(BJ)": 2.0, "rev-vdW-DF2": 1.7, "RPBE": 1.9, "ωB97M-V": 2.1}, {"member": "bare anatase TiO₂(001)", "note": "Its own record lists a doubt.", "r²SCAN+rVV10": 1.78, "HSE06-D3(BJ)": 2.03, "rev-vdW-DF2": 1.76, "RPBE": 1.89, "ωB97M-V": 2.14}, {"member": "bare monoclinic HfO₂(-111)", "r²SCAN+rVV10": 1.88, "HSE06-D3(BJ)": 2.04, "rev-vdW-DF2": 1.78, "RPBE": 1.78, "ωB97M-V": 2.23}, {"member": "bare monoclinic HfO₂(001)", "note": "Its path leads to CF₃ (on 1 Hf and 1 O) + I (on 2 Hf), in a form 0.53 eV above the lowest product found in r²SCAN+rVV10. The barrier to that one wasn't calculated. By intermediate 1, before the gas splits, the slab's own bonds have changed (Hf87–O92 formed, and Hf85–O92 parted). That is one of the two moves that lead to a lower form of the slab, though in r²SCAN+rVV10 it costs 0.1 to 0.2 eV by itself. At the saddle O92–C97 is 2.03 Å and the angle O92–C97–I101 is 163°, so O92 attacks from behind the bond. ", "r²SCAN+rVV10": 1.4, "HSE06-D3(BJ)": 1.62, "rev-vdW-DF2": 1.6, "RPBE": 2.12, "ωB97M-V": 1.68}, {"member": "bare monoclinic WO₃(001)", "note": "Its own record lists a doubt.", "r²SCAN+rVV10": 2.22, "HSE06-D3(BJ)": 2.67, "rev-vdW-DF2": 2.13, "RPBE": 2.35}, {"member": "bare monoclinic ZrO₂(001)", "note": "By intermediate 1, before the gas splits, the slab's own bonds have changed (Zr87–O92 formed, and Zr85–O92 parted). That is one of the two moves that lead to a lower form of the slab, though in r²SCAN+rVV10 it costs 0.1 to 0.2 eV by itself. At the saddle O92–C97 is 2.04 Å and the angle O92–C97–I101 is 164°, so O92 attacks from behind the bond. ", "r²SCAN+rVV10": 1.4, "HSE06-D3(BJ)": 1.53, "rev-vdW-DF2": 1.54, "RPBE": 2.07, "ωB97M-V": 1.6}, {"member": "bare rutile TiO₂(110)", "note": "Its own record lists a doubt.", "r²SCAN+rVV10": 1.99, "HSE06-D3(BJ)": 2.22, "rev-vdW-DF2": 1.92, "RPBE": 2.18}, {"member": "bare tetragonal SrTiO₃(001), SrO-ended", "note": "Its own record lists a doubt.", "r²SCAN+rVV10": 1.7, "HSE06-D3(BJ)": 2.01, "rev-vdW-DF2": 1.65, "RPBE": 1.94, "ωB97M-V": 1.96}, {"member": "bare tetragonal SrTiO₃(001), TiO₂-ended", "note": "Its own record lists a doubt.", "r²SCAN+rVV10": 1.98, "HSE06-D3(BJ)": 2.25, "rev-vdW-DF2": 1.88, "RPBE": 2.14, "ωB97M-V": 2.42}, {"member": "bare zinc-blende ZnS(110)", "r²SCAN+rVV10": 1.93, "HSE06-D3(BJ)": 2.2, "rev-vdW-DF2": 1.79, "RPBE": 1.87}], "agreement": {"margin": 0.03, "all methods but RPBE": {"on_each_member's_sign": {"agree": 16, "disagree": 0}, "on_each_pair's_order": {"agree": 102, "disagree": 5, "too_close_to_tell": 13}}, "all methods": {"on_each_member's_sign": {"agree": 16, "disagree": 0}, "on_each_pair's_order": {"agree": 88, "disagree": 21, "too_close_to_tell": 11}}, "HSE06-D3(BJ) against r²SCAN+rVV10": {"on_each_member's_sign": {"agree": 16, "disagree": 0}, "on_each_pair's_order": {"agree": 106, "disagree": 3, "too_close_to_tell": 11}, "mean_difference": 0.247, "mean_absolute_difference_as_percent_of_the_mean_size": 17.2, "mean_absolute_difference_in_changes_between_members_as_percent_of_their_mean_size": 24.1}, "rev-vdW-DF2 against r²SCAN+rVV10": {"on_each_member's_sign": {"agree": 16, "disagree": 0}, "on_each_pair's_order": {"agree": 111, "disagree": 2, "too_close_to_tell": 7}, "mean_difference": -0.0606, "mean_absolute_difference_as_percent_of_the_mean_size": 7.2, "mean_absolute_difference_in_changes_between_members_as_percent_of_their_mean_size": 17.5}, "ωB97M-V against r²SCAN+rVV10": {"on_each_member's_sign": {"agree": 11, "disagree": 0}, "on_each_pair's_order": {"agree": 52, "disagree": 0, "too_close_to_tell": 3}, "mean_difference": 0.295, "mean_absolute_difference_as_percent_of_the_mean_size": 21.1, "mean_absolute_difference_in_changes_between_members_as_percent_of_their_mean_size": 17.4}, "RPBE against r²SCAN+rVV10": {"on_each_member's_sign": {"agree": 16, "disagree": 0}, "on_each_pair's_order": {"agree": 94, "disagree": 18, "too_close_to_tell": 8}, "mean_difference": 0.165, "mean_absolute_difference_as_percent_of_the_mean_size": 14.3, "mean_absolute_difference_in_changes_between_members_as_percent_of_their_mean_size": 36.9}}}, {"quantity": "the largest rise on the whole way from the reactants to the products, any desorption included, in eV", "methods_and_checks": ["Plane-wave PAW DFT on slabs in the DFT code, with no zero-point terms. A learned potential proposed the structures, r²SCAN+rVV10 converged them, and any other method is a single point on those. This sort of step hasn't been checked against measurements. Where 17 saddles from the same search were set against experiments, mostly for small molecules on silicon and metals, r²SCAN+rVV10's energy from the gas was off by 0.38 eV on average (70% of their mean size), and too low in 16. RPBE has no dispersion term, so can put a state that dispersion binds, as it does a large adsorbed molecule, far too high. The methods' agreement is therefore also counted without it."], "members": [{"member": "bare 4H-SiC(11-20)", "note": "Its own record lists a doubt. Its path leads to CF₂ (near the surface, with no covalent bond to it) + F (on 1 Si) + I (on 1 C and 1 Si), in a form 1.75 eV above the lowest product found in r²SCAN+rVV10. The barrier to that one wasn't calculated.", "r²SCAN+rVV10": 0.31, "HSE06-D3(BJ)": 0.46, "rev-vdW-DF2": 0.29, "RPBE": 0.54, "ωB97M-V": 0.43}, {"member": "bare GaP(110)", "note": "Its own record lists a doubt. Its path leads to CF₂ (on 1 Ga) + F (on 1 Ga) + I (on 1 P), in a form 1.63 eV above the lowest product found in r²SCAN+rVV10. The barrier to that one wasn't calculated.", "r²SCAN+rVV10": 1.32, "HSE06-D3(BJ)": 1.55, "rev-vdW-DF2": 1.19, "RPBE": 1.49, "ωB97M-V": 1.59}, {"member": "bare InAs(110)", "note": "Its path leads to CF₃ (on 1 In) + I (on 1 As), in a form 1.30 eV above the lowest product found in r²SCAN+rVV10. The barrier to that one wasn't calculated.", "r²SCAN+rVV10": 0.94, "HSE06-D3(BJ)": 1.06, "rev-vdW-DF2": 0.83, "RPBE": 0.98, "ωB97M-V": 1.27}, {"member": "bare InP(110)", "note": "Its path leads to CF₃ (on 1 In) + I (on 1 P), in a form 1.58 eV above the lowest product found in r²SCAN+rVV10. The barrier to that one wasn't calculated.", "r²SCAN+rVV10": 0.94, "HSE06-D3(BJ)": 1.05, "rev-vdW-DF2": 0.85, "RPBE": 1.01, "ωB97M-V": 1.22}, {"member": "bare NiO(100)", "note": "Its own record lists a doubt. Its path leads to CF₃ (near the surface, with no covalent bond to it) + I (on 2 Ni), in a form 2.24 eV above the lowest product found in r²SCAN+rVV10. The barrier to that one wasn't calculated.", "r²SCAN+rVV10": 1.06, "HSE06-D3(BJ)": 1.79, "rev-vdW-DF2": 0.77, "RPBE": 1.19}, {"member": "bare Si(111), with adatoms and rest atoms (2×2)", "note": "Its own record lists a doubt.", "r²SCAN+rVV10": 0.33, "HSE06-D3(BJ)": 0.39, "rev-vdW-DF2": 0.28, "RPBE": 0.44}, {"member": "bare amorphous HfO₂", "note": "Its own record lists a doubt. Its path leads to CF₃ (on 1 Hf and 1 O) + I (on 1 Hf), in a form 0.99 eV above the lowest product found in r²SCAN+rVV10. The barrier to that one wasn't calculated.", "r²SCAN+rVV10": 1.74, "HSE06-D3(BJ)": 2.0, "rev-vdW-DF2": 1.7, "RPBE": 1.9, "ωB97M-V": 2.1}, {"member": "bare anatase TiO₂(001)", "note": "Its own record lists a doubt.", "r²SCAN+rVV10": 1.78, "HSE06-D3(BJ)": 2.03, "rev-vdW-DF2": 1.76, "RPBE": 1.89, "ωB97M-V": 2.14}, {"member": "bare monoclinic HfO₂(-111)", "r²SCAN+rVV10": 1.88, "HSE06-D3(BJ)": 2.04, "rev-vdW-DF2": 1.78, "RPBE": 2.1, "ωB97M-V": 2.23}, {"member": "bare monoclinic HfO₂(001)", "note": "Its path leads to CF₃ (on 1 Hf and 1 O) + I (on 2 Hf), in a form 0.53 eV above the lowest product found in r²SCAN+rVV10. The barrier to that one wasn't calculated. By intermediate 1, before the gas splits, the slab's own bonds have changed (Hf87–O92 formed, and Hf85–O92 parted). That is one of the two moves that lead to a lower form of the slab, though in r²SCAN+rVV10 it costs 0.1 to 0.2 eV by itself. At the saddle O92–C97 is 2.03 Å and the angle O92–C97–I101 is 163°, so O92 attacks from behind the bond. ", "r²SCAN+rVV10": 1.4, "HSE06-D3(BJ)": 1.62, "rev-vdW-DF2": 1.6, "RPBE": 2.3, "ωB97M-V": 1.68}, {"member": "bare monoclinic WO₃(001)", "note": "Its own record lists a doubt.", "r²SCAN+rVV10": 2.22, "HSE06-D3(BJ)": 2.67, "rev-vdW-DF2": 2.13, "RPBE": 2.69}, {"member": "bare monoclinic ZrO₂(001)", "note": "By intermediate 1, before the gas splits, the slab's own bonds have changed (Zr87–O92 formed, and Zr85–O92 parted). That is one of the two moves that lead to a lower form of the slab, though in r²SCAN+rVV10 it costs 0.1 to 0.2 eV by itself. At the saddle O92–C97 is 2.04 Å and the angle O92–C97–I101 is 164°, so O92 attacks from behind the bond. ", "r²SCAN+rVV10": 1.4, "HSE06-D3(BJ)": 1.53, "rev-vdW-DF2": 1.54, "RPBE": 2.27, "ωB97M-V": 1.6}, {"member": "bare rutile TiO₂(110)", "note": "Its own record lists a doubt.", "r²SCAN+rVV10": 1.99, "HSE06-D3(BJ)": 2.22, "rev-vdW-DF2": 1.92, "RPBE": 2.36}, {"member": "bare tetragonal SrTiO₃(001), SrO-ended", "note": "Its own record lists a doubt.", "r²SCAN+rVV10": 1.7, "HSE06-D3(BJ)": 2.01, "rev-vdW-DF2": 1.65, "RPBE": 1.94, "ωB97M-V": 1.96}, {"member": "bare tetragonal SrTiO₃(001), TiO₂-ended", "note": "Its own record lists a doubt.", "r²SCAN+rVV10": 1.98, "HSE06-D3(BJ)": 2.25, "rev-vdW-DF2": 1.88, "RPBE": 2.38, "ωB97M-V": 2.42}, {"member": "bare zinc-blende ZnS(110)", "r²SCAN+rVV10": 1.93, "HSE06-D3(BJ)": 2.2, "rev-vdW-DF2": 1.79, "RPBE": 1.98}], "agreement": {"margin": 0.03, "all methods but RPBE": {"on_each_member's_sign": {"agree": 16, "disagree": 0}, "on_each_pair's_order": {"agree": 102, "disagree": 5, "too_close_to_tell": 13}}, "all methods": {"on_each_member's_sign": {"agree": 16, "disagree": 0}, "on_each_pair's_order": {"agree": 92, "disagree": 18, "too_close_to_tell": 10}}, "HSE06-D3(BJ) against r²SCAN+rVV10": {"on_each_member's_sign": {"agree": 16, "disagree": 0}, "on_each_pair's_order": {"agree": 106, "disagree": 3, "too_close_to_tell": 11}, "mean_difference": 0.247, "mean_absolute_difference_as_percent_of_the_mean_size": 17.2, "mean_absolute_difference_in_changes_between_members_as_percent_of_their_mean_size": 24.1}, "rev-vdW-DF2 against r²SCAN+rVV10": {"on_each_member's_sign": {"agree": 16, "disagree": 0}, "on_each_pair's_order": {"agree": 111, "disagree": 2, "too_close_to_tell": 7}, "mean_difference": -0.06, "mean_absolute_difference_as_percent_of_the_mean_size": 7.2, "mean_absolute_difference_in_changes_between_members_as_percent_of_their_mean_size": 17.3}, "ωB97M-V against r²SCAN+rVV10": {"on_each_member's_sign": {"agree": 11, "disagree": 0}, "on_each_pair's_order": {"agree": 52, "disagree": 0, "too_close_to_tell": 3}, "mean_difference": 0.295, "mean_absolute_difference_as_percent_of_the_mean_size": 21.1, "mean_absolute_difference_in_changes_between_members_as_percent_of_their_mean_size": 17.4}, "RPBE against r²SCAN+rVV10": {"on_each_member's_sign": {"agree": 16, "disagree": 0}, "on_each_pair's_order": {"agree": 102, "disagree": 13, "too_close_to_tell": 5}, "mean_difference": 0.284, "mean_absolute_difference_as_percent_of_the_mean_size": 19.8, "mean_absolute_difference_in_changes_between_members_as_percent_of_their_mean_size": 41.5}}}, {"quantity": "the saddle's energy from the gas, in eV", "methods_and_checks": ["Plane-wave PAW DFT on slabs in the DFT code, with no zero-point terms. A learned potential proposed the structures, r²SCAN+rVV10 converged them, and any other method is a single point on those. This sort of step hasn't been checked against measurements. Where 17 saddles from the same search were set against experiments, mostly for small molecules on silicon and metals, r²SCAN+rVV10's energy from the gas was off by 0.38 eV on average (70% of their mean size), and too low in 16. RPBE has no dispersion term, so can put a state that dispersion binds, as it does a large adsorbed molecule, far too high. The methods' agreement is therefore also counted without it."], "members": [{"member": "bare 4H-SiC(11-20)", "note": "Its own record lists a doubt. Its path leads to CF₂ (near the surface, with no covalent bond to it) + F (on 1 Si) + I (on 1 C and 1 Si), in a form 1.75 eV above the lowest product found in r²SCAN+rVV10. The barrier to that one wasn't calculated.", "r²SCAN+rVV10": -0.72, "HSE06-D3(BJ)": -0.7, "rev-vdW-DF2": -0.71, "RPBE": 0.27, "ωB97M-V": -0.43}, {"member": "bare GaP(110)", "note": "Its own record lists a doubt. Its path leads to CF₂ (on 1 Ga) + F (on 1 Ga) + I (on 1 P), in a form 1.63 eV above the lowest product found in r²SCAN+rVV10. The barrier to that one wasn't calculated.", "r²SCAN+rVV10": 0.68, "HSE06-D3(BJ)": 0.8, "rev-vdW-DF2": 0.61, "RPBE": 1.49, "ωB97M-V": 1.02}, {"member": "bare InAs(110)", "note": "Its path leads to CF₃ (on 1 In) + I (on 1 As), in a form 1.30 eV above the lowest product found in r²SCAN+rVV10. The barrier to that one wasn't calculated.", "r²SCAN+rVV10": 0.32, "HSE06-D3(BJ)": 0.34, "rev-vdW-DF2": 0.29, "RPBE": 1.0, "ωB97M-V": 0.72}, {"member": "bare InP(110)", "note": "Its path leads to CF₃ (on 1 In) + I (on 1 P), in a form 1.58 eV above the lowest product found in r²SCAN+rVV10. The barrier to that one wasn't calculated.", "r²SCAN+rVV10": 0.28, "HSE06-D3(BJ)": 0.3, "rev-vdW-DF2": 0.25, "RPBE": 0.99, "ωB97M-V": 0.64}, {"member": "bare NiO(100)", "note": "Its own record lists a doubt. Its path leads to CF₃ (near the surface, with no covalent bond to it) + I (on 2 Ni), in a form 2.24 eV above the lowest product found in r²SCAN+rVV10. The barrier to that one wasn't calculated.", "r²SCAN+rVV10": 0.39, "HSE06-D3(BJ)": 1.19, "rev-vdW-DF2": 0.24, "RPBE": 1.16}, {"member": "bare Si(111), with adatoms and rest atoms (2×2)", "note": "Its own record lists a doubt.", "r²SCAN+rVV10": -0.22, "HSE06-D3(BJ)": -0.18, "rev-vdW-DF2": -0.28, "RPBE": 0.26}, {"member": "bare amorphous HfO₂", "note": "Its own record lists a doubt. Its path leads to CF₃ (on 1 Hf and 1 O) + I (on 1 Hf), in a form 0.99 eV above the lowest product found in r²SCAN+rVV10. The barrier to that one wasn't calculated.", "r²SCAN+rVV10": 0.8, "HSE06-D3(BJ)": 1.01, "rev-vdW-DF2": 0.93, "RPBE": 1.88, "ωB97M-V": 1.18}, {"member": "bare anatase TiO₂(001)", "note": "Its own record lists a doubt.", "r²SCAN+rVV10": 0.91, "HSE06-D3(BJ)": 0.97, "rev-vdW-DF2": 1.0, "RPBE": 1.59, "ωB97M-V": 1.36}, {"member": "bare monoclinic HfO₂(-111)", "r²SCAN+rVV10": 1.13, "HSE06-D3(BJ)": 1.3, "rev-vdW-DF2": 1.24, "RPBE": 2.1, "ωB97M-V": 1.5}, {"member": "bare monoclinic HfO₂(001)", "note": "Its path leads to CF₃ (on 1 Hf and 1 O) + I (on 2 Hf), in a form 0.53 eV above the lowest product found in r²SCAN+rVV10. The barrier to that one wasn't calculated. By intermediate 1, before the gas splits, the slab's own bonds have changed (Hf87–O92 formed, and Hf85–O92 parted). That is one of the two moves that lead to a lower form of the slab, though in r²SCAN+rVV10 it costs 0.1 to 0.2 eV by itself. At the saddle O92–C97 is 2.03 Å and the angle O92–C97–I101 is 163°, so O92 attacks from behind the bond. ", "r²SCAN+rVV10": 0.61, "HSE06-D3(BJ)": 0.82, "rev-vdW-DF2": 1.02, "RPBE": 2.3, "ωB97M-V": 0.93}, {"member": "bare monoclinic WO₃(001)", "note": "Its own record lists a doubt.", "r²SCAN+rVV10": 1.58, "HSE06-D3(BJ)": 2.04, "rev-vdW-DF2": 1.67, "RPBE": 2.69}, {"member": "bare monoclinic ZrO₂(001)", "note": "By intermediate 1, before the gas splits, the slab's own bonds have changed (Zr87–O92 formed, and Zr85–O92 parted). That is one of the two moves that lead to a lower form of the slab, though in r²SCAN+rVV10 it costs 0.1 to 0.2 eV by itself. At the saddle O92–C97 is 2.04 Å and the angle O92–C97–I101 is 164°, so O92 attacks from behind the bond. ", "r²SCAN+rVV10": 0.66, "HSE06-D3(BJ)": 0.76, "rev-vdW-DF2": 0.99, "RPBE": 2.27, "ωB97M-V": 0.88}, {"member": "bare rutile TiO₂(110)", "note": "Its own record lists a doubt.", "r²SCAN+rVV10": 1.35, "HSE06-D3(BJ)": 1.48, "rev-vdW-DF2": 1.41, "RPBE": 2.36}, {"member": "bare tetragonal SrTiO₃(001), SrO-ended", "note": "Its own record lists a doubt.", "r²SCAN+rVV10": 0.75, "HSE06-D3(BJ)": 0.93, "rev-vdW-DF2": 0.77, "RPBE": 1.42, "ωB97M-V": 1.16}, {"member": "bare tetragonal SrTiO₃(001), TiO₂-ended", "note": "Its own record lists a doubt.", "r²SCAN+rVV10": 1.39, "HSE06-D3(BJ)": 1.59, "rev-vdW-DF2": 1.45, "RPBE": 2.38, "ωB97M-V": 1.84}, {"member": "bare zinc-blende ZnS(110)", "r²SCAN+rVV10": 1.35, "HSE06-D3(BJ)": 1.53, "rev-vdW-DF2": 1.3, "RPBE": 1.98}], "agreement": {"margin": 0.03, "all methods but RPBE": {"on_each_member's_sign": {"agree": 16, "disagree": 0}, "on_each_pair's_order": {"agree": 100, "disagree": 16, "too_close_to_tell": 4}}, "all methods": {"on_each_member's_sign": {"agree": 14, "disagree": 2}, "on_each_pair's_order": {"agree": 91, "disagree": 24, "too_close_to_tell": 5}}, "HSE06-D3(BJ) against r²SCAN+rVV10": {"on_each_member's_sign": {"agree": 16, "disagree": 0}, "on_each_pair's_order": {"agree": 109, "disagree": 8, "too_close_to_tell": 3}, "mean_difference": 0.182, "mean_absolute_difference_as_percent_of_the_mean_size": 22.2, "mean_absolute_difference_in_changes_between_members_as_percent_of_their_mean_size": 27.1}, "rev-vdW-DF2 against r²SCAN+rVV10": {"on_each_member's_sign": {"agree": 16, "disagree": 0}, "on_each_pair's_order": {"agree": 108, "disagree": 6, "too_close_to_tell": 6}, "mean_difference": 0.0575, "mean_absolute_difference_as_percent_of_the_mean_size": 12.9, "mean_absolute_difference_in_changes_between_members_as_percent_of_their_mean_size": 22.4}, "ωB97M-V against r²SCAN+rVV10": {"on_each_member's_sign": {"agree": 11, "disagree": 0}, "on_each_pair's_order": {"agree": 52, "disagree": 1, "too_close_to_tell": 2}, "mean_difference": 0.363, "mean_absolute_difference_as_percent_of_the_mean_size": 48.4, "mean_absolute_difference_in_changes_between_members_as_percent_of_their_mean_size": 13.6}, "RPBE against r²SCAN+rVV10": {"on_each_member's_sign": {"agree": 14, "disagree": 2}, "on_each_pair's_order": {"agree": 100, "disagree": 14, "too_close_to_tell": 6}, "mean_difference": 0.93, "mean_absolute_difference_as_percent_of_the_mean_size": 113.2, "mean_absolute_difference_in_changes_between_members_as_percent_of_their_mean_size": 52.4}}}, {"quantity": "the adsorption energy, in eV", "methods_and_checks": ["Plane-wave PAW DFT on slabs in the DFT code, with no zero-point terms. A learned potential proposed the structures, r²SCAN+rVV10 converged them, and any other method is a single point on those. This sort of step hasn't been checked against measurements. Where 17 saddles from the same search were set against experiments, mostly for small molecules on silicon and metals, r²SCAN+rVV10's energy from the gas was off by 0.38 eV on average (70% of their mean size), and too low in 16. RPBE has no dispersion term, so can put a state that dispersion binds, as it does a large adsorbed molecule, far too high. The methods' agreement is therefore also counted without it."], "members": [{"member": "bare 4H-SiC(11-20)", "note": "Its own record lists a doubt.", "r²SCAN+rVV10": -1.03, "HSE06-D3(BJ)": -1.16, "rev-vdW-DF2": -1.0, "RPBE": -0.28, "ωB97M-V": -0.86}, {"member": "bare GaP(110)", "note": "Its own record lists a doubt.", "r²SCAN+rVV10": -0.64, "HSE06-D3(BJ)": -0.75, "rev-vdW-DF2": -0.58, "RPBE": 0.04, "ωB97M-V": -0.57}, {"member": "bare InAs(110)", "r²SCAN+rVV10": -0.62, "HSE06-D3(BJ)": -0.71, "rev-vdW-DF2": -0.54, "RPBE": 0.02, "ωB97M-V": -0.55}, {"member": "bare InP(110)", "r²SCAN+rVV10": -0.66, "HSE06-D3(BJ)": -0.75, "rev-vdW-DF2": -0.59, "RPBE": -0.02, "ωB97M-V": -0.59}, {"member": "bare NiO(100)", "note": "Its own record lists a doubt.", "r²SCAN+rVV10": -0.67, "HSE06-D3(BJ)": -0.6, "rev-vdW-DF2": -0.53, "RPBE": 0.26}, {"member": "bare Si(111), with adatoms and rest atoms (2×2)", "note": "Its own record lists a doubt.", "r²SCAN+rVV10": -0.55, "HSE06-D3(BJ)": -0.57, "rev-vdW-DF2": -0.56, "RPBE": -0.18}, {"member": "bare amorphous HfO₂", "note": "Its own record lists a doubt.", "r²SCAN+rVV10": -0.94, "HSE06-D3(BJ)": -0.98, "rev-vdW-DF2": -0.77, "RPBE": -0.02, "ωB97M-V": -0.92}, {"member": "bare anatase TiO₂(001)", "note": "Its own record lists a doubt.", "r²SCAN+rVV10": -0.86, "HSE06-D3(BJ)": -1.07, "rev-vdW-DF2": -0.76, "RPBE": -0.3, "ωB97M-V": -0.78}, {"member": "bare monoclinic HfO₂(-111)", "r²SCAN+rVV10": -0.75, "HSE06-D3(BJ)": -0.75, "rev-vdW-DF2": -0.55, "RPBE": 0.32, "ωB97M-V": -0.73}, {"member": "bare monoclinic HfO₂(001)", "r²SCAN+rVV10": -0.79, "HSE06-D3(BJ)": -0.8, "rev-vdW-DF2": -0.58, "RPBE": 0.18, "ωB97M-V": -0.75}, {"member": "bare monoclinic WO₃(001)", "note": "Its own record lists a doubt.", "r²SCAN+rVV10": -0.64, "HSE06-D3(BJ)": -0.63, "rev-vdW-DF2": -0.46, "RPBE": 0.34}, {"member": "bare monoclinic ZrO₂(001)", "r²SCAN+rVV10": -0.74, "HSE06-D3(BJ)": -0.78, "rev-vdW-DF2": -0.56, "RPBE": 0.2, "ωB97M-V": -0.71}, {"member": "bare rutile TiO₂(110)", "note": "Its own record lists a doubt.", "r²SCAN+rVV10": -0.64, "HSE06-D3(BJ)": -0.74, "rev-vdW-DF2": -0.51, "RPBE": 0.18}, {"member": "bare tetragonal SrTiO₃(001), SrO-ended", "note": "Its own record lists a doubt.", "r²SCAN+rVV10": -0.95, "HSE06-D3(BJ)": -1.08, "rev-vdW-DF2": -0.88, "RPBE": -0.52, "ωB97M-V": -0.8}, {"member": "bare tetragonal SrTiO₃(001), TiO₂-ended", "note": "Its own record lists a doubt.", "r²SCAN+rVV10": -0.59, "HSE06-D3(BJ)": -0.65, "rev-vdW-DF2": -0.43, "RPBE": 0.24, "ωB97M-V": -0.58}, {"member": "bare zinc-blende ZnS(110)", "r²SCAN+rVV10": -0.58, "HSE06-D3(BJ)": -0.67, "rev-vdW-DF2": -0.49, "RPBE": 0.1}], "agreement": {"margin": 0.03, "all methods but RPBE": {"on_each_member's_sign": {"agree": 16, "disagree": 0}, "on_each_pair's_order": {"agree": 67, "disagree": 12, "too_close_to_tell": 41}}, "all methods": {"on_each_member's_sign": {"agree": 4, "disagree": 9, "too_close_to_tell": 3}, "on_each_pair's_order": {"agree": 55, "disagree": 37, "too_close_to_tell": 28}}, "HSE06-D3(BJ) against r²SCAN+rVV10": {"on_each_member's_sign": {"agree": 16, "disagree": 0}, "on_each_pair's_order": {"agree": 88, "disagree": 5, "too_close_to_tell": 27}, "mean_difference": -0.065, "mean_absolute_difference_as_percent_of_the_mean_size": 10.3, "mean_absolute_difference_in_changes_between_members_as_percent_of_their_mean_size": 46.9}, "rev-vdW-DF2 against r²SCAN+rVV10": {"on_each_member's_sign": {"agree": 16, "disagree": 0}, "on_each_pair's_order": {"agree": 75, "disagree": 4, "too_close_to_tell": 41}, "mean_difference": 0.116, "mean_absolute_difference_as_percent_of_the_mean_size": 16.1, "mean_absolute_difference_in_changes_between_members_as_percent_of_their_mean_size": 45.7}, "ωB97M-V against r²SCAN+rVV10": {"on_each_member's_sign": {"agree": 11, "disagree": 0}, "on_each_pair's_order": {"agree": 44, "disagree": 1, "too_close_to_tell": 10}, "mean_difference": 0.0664, "mean_absolute_difference_as_percent_of_the_mean_size": 8.5, "mean_absolute_difference_in_changes_between_members_as_percent_of_their_mean_size": 33.1}, "RPBE against r²SCAN+rVV10": {"on_each_member's_sign": {"agree": 4, "disagree": 9, "too_close_to_tell": 3}, "on_each_pair's_order": {"agree": 62, "disagree": 33, "too_close_to_tell": 25}, "mean_difference": 0.763, "mean_absolute_difference_as_percent_of_the_mean_size": 104.8, "mean_absolute_difference_in_changes_between_members_as_percent_of_their_mean_size": 143.6}}}, {"quantity": "the reaction energy, in eV", "methods_and_checks": ["Plane-wave PAW DFT on slabs in the DFT code, with no zero-point terms. A learned potential proposed the structures, r²SCAN+rVV10 converged them, and any other method is a single point on those. This sort of step hasn't been checked against measurements. Where 17 saddles from the same search were set against experiments, mostly for small molecules on silicon and metals, r²SCAN+rVV10's energy from the gas was off by 0.38 eV on average (70% of their mean size), and too low in 16. RPBE has no dispersion term, so can put a state that dispersion binds, as it does a large adsorbed molecule, far too high. The methods' agreement is therefore also counted without it. A member's note names its product. In a plain one just one of the gas's bonds has parted, no halogen has taken the site of one of the surface's anions, and no two of those have bonded. A product that has reacted further can lie far lower, and so doesn't compare with plain ones."], "members": [{"member": "bare 4H-SiC(11-20)", "note": "Its own record lists a doubt. Its path ends as CF₂ (near the surface, with no covalent bond to it) + F (on 1 Si) + I (on 1 C and 1 Si). It's to the lowest product found, which is at another bond or site than the path. The path's own is -1.53 eV in r²SCAN+rVV10. The lowest product found with no other bond of the gas parted is CF₃ (on 1 C) + I (on 1 Si).", "r²SCAN+rVV10": -3.28, "HSE06-D3(BJ)": -3.41, "rev-vdW-DF2": -3.03, "RPBE": -1.86, "ωB97M-V": -3.47}, {"member": "bare GaP(110)", "note": "Its own record lists a doubt. Its path ends as CF₂ (on 1 Ga) + F (on 1 Ga) + I (on 1 P). It's to the lowest product found, which is at another bond or site than the path. The path's own is -0.53 eV in r²SCAN+rVV10. The lowest product found with no other bond of the gas parted is CF₃ (on 1 P) + I (on 1 Ga).", "r²SCAN+rVV10": -2.16, "HSE06-D3(BJ)": -2.29, "rev-vdW-DF2": -1.92, "RPBE": -1.06, "ωB97M-V": -2.25}, {"member": "bare InAs(110)", "note": "Its path ends as CF₃ (on 1 In) + I (on 1 As). It's to the lowest product found, which is at another bond or site than the path. The path's own is -0.65 eV in r²SCAN+rVV10. The lowest product found with no other bond of the gas parted is CF₃ (on 1 As) + I (on 1 In).", "r²SCAN+rVV10": -1.95, "HSE06-D3(BJ)": -2.1, "rev-vdW-DF2": -1.73, "RPBE": -1.05, "ωB97M-V": -2.08}, {"member": "bare InP(110)", "note": "Its path ends as CF₃ (on 1 In) + I (on 1 P). It's to the lowest product found, which is at another bond or site than the path. The path's own is -0.68 eV in r²SCAN+rVV10. The lowest product found with no other bond of the gas parted is CF₃ (on 1 P) + I (on 1 In).", "r²SCAN+rVV10": -2.26, "HSE06-D3(BJ)": -2.39, "rev-vdW-DF2": -2.03, "RPBE": -1.29, "ωB97M-V": -2.4}, {"member": "bare NiO(100)", "note": "Its own record lists a doubt. Its path ends as CF₃ (near the surface, with no covalent bond to it) + I (on 2 Ni). It's to the lowest product found, which is at another bond or site than the path. The path's own is +0.38 eV in r²SCAN+rVV10. The lowest product also has Ni33–O81 parted, which its energy includes. The lowest product found with no other bond of the gas parted, no halogen in an anion's site and no new bond between anions is CF₃ (on 1 O) + I (on 2 Ni). DFT also met a lower product, in which I101 has taken O81's site, for a reaction energy of -2.21 eV in r²SCAN+rVV10.", "r²SCAN+rVV10": -1.86, "HSE06-D3(BJ)": -1.8, "rev-vdW-DF2": -1.78, "RPBE": -0.78}, {"member": "bare Si(111), with adatoms and rest atoms (2×2)", "note": "Its own record lists a doubt. Its path ends as CF₃ (on 1 Si) + I (on 1 Si). It's to the lowest product found, which is at another bond or site than the path. The path's own is -3.17 eV in r²SCAN+rVV10. The lowest product found with no other bond of the gas parted is another form of CF₃ (on 1 Si) + I (on 1 Si), which leaves two unpaired electrons on the surface.", "r²SCAN+rVV10": -3.44, "HSE06-D3(BJ)": -3.61, "rev-vdW-DF2": -3.06, "RPBE": -2.37}, {"member": "bare amorphous HfO₂", "note": "Its own record lists a doubt. Its path ends as CF₃ (on 1 Hf and 1 O) + I (on 1 Hf). It's to the lowest product found, which is at another bond or site than the path. The path's own is -2.23 eV in r²SCAN+rVV10. The lowest product also has O51–Hf84 and O72–Hf79 formed, and Hf55–O66 and Hf79–O81 parted, which its energy includes. The lowest product found with no other bond of the gas parted is CF₃ (on 1 O) + I (on 2 Hf). At another site the product's fragments didn't hold, but parted further as DFT relaxed them, for a reaction energy of -3.61 eV in r²SCAN+rVV10.", "r²SCAN+rVV10": -3.22, "HSE06-D3(BJ)": -3.42, "rev-vdW-DF2": -2.75, "RPBE": -1.99, "ωB97M-V": -3.33}, {"member": "bare anatase TiO₂(001)", "note": "Its own record lists a doubt. Its path ends as CF₃ (on 1 O and 1 Ti) + I (on 1 Ti), with the surface's Ti91–O101 parted. At another site the product's fragments didn't hold, but parted further as DFT relaxed them, for a reaction energy of -3.14 eV in r²SCAN+rVV10.", "r²SCAN+rVV10": -2.71, "HSE06-D3(BJ)": -2.87, "rev-vdW-DF2": -2.22, "RPBE": -1.39, "ωB97M-V": -2.63}, {"member": "bare monoclinic HfO₂(-111)", "note": "Its path ends as CF₃ (on 1 Hf and 1 O) + I (on 2 Hf).", "r²SCAN+rVV10": -3.04, "HSE06-D3(BJ)": -3.15, "rev-vdW-DF2": -2.49, "RPBE": -1.29, "ωB97M-V": -3.2}, {"member": "bare monoclinic HfO₂(001)", "note": "Its path ends as CF₃ (on 1 Hf and 1 O) + I (on 2 Hf), with the surface's Hf87–O92 formed, and Hf85–O92 parted. It's to the lowest product found, which is at another bond or site than the path. The path's own is -2.94 eV in r²SCAN+rVV10. The lowest product also has O68–Hf85 and Hf87–O92 formed, and O69–Hf85 and Hf85–O93 parted, which its energy includes. The lowest product found with no other bond of the gas parted and the slab much as it was is another form of CF₃ (on 1 Hf and 1 O) + I (on 2 Hf). DFT also met a lower product, in which the slab has rebuilt, with its atoms moving by up to 2.4 Å, for a reaction energy of -3.72 eV in r²SCAN+rVV10.", "r²SCAN+rVV10": -3.47, "HSE06-D3(BJ)": -3.55, "rev-vdW-DF2": -2.85, "RPBE": -1.62, "ωB97M-V": -3.6}, {"member": "bare monoclinic WO₃(001)", "note": "Its own record lists a doubt. Its path ends as CF₃ (on 1 O) + I (on 1 W). It's to the lowest product found, which is at another bond or site than the path. The path's own is -0.73 eV in r²SCAN+rVV10. The lowest product found with no other bond of the gas parted is another form of CF₃ (on 1 O) + I (on 1 W).", "r²SCAN+rVV10": -0.97, "HSE06-D3(BJ)": -0.63, "rev-vdW-DF2": -0.62, "RPBE": 0.79}, {"member": "bare monoclinic ZrO₂(001)", "note": "Its path ends as CF₃ (on 1 O and 1 Zr) + I (on 2 Zr), with the surface's Zr87–O92 formed, and Zr85–O92 parted. It's to the lowest product found, which is at another bond or site than the path. The path's own is -2.98 eV in r²SCAN+rVV10. The lowest product also has O68–Zr85 and Zr87–O92 formed, and O69–Zr85 and Zr85–O93 parted, which its energy includes. The lowest product found with no other bond of the gas parted and the slab much as it was is another form of CF₃ (on 1 O and 1 Zr) + I (on 2 Zr). DFT also met a lower product, in which the slab has rebuilt, with its atoms moving by up to 2.5 Å, for a reaction energy of -3.69 eV in r²SCAN+rVV10.", "r²SCAN+rVV10": -3.4, "HSE06-D3(BJ)": -3.55, "rev-vdW-DF2": -2.84, "RPBE": -1.59, "ωB97M-V": -3.56}, {"member": "bare rutile TiO₂(110)", "note": "Its own record lists a doubt. Its path ends as CF₃ (on 1 O and 1 Ti) + I (on 1 Ti).", "r²SCAN+rVV10": -2.05, "HSE06-D3(BJ)": -2.12, "rev-vdW-DF2": -1.69, "RPBE": -0.57}, {"member": "bare tetragonal SrTiO₃(001), SrO-ended", "note": "Its own record lists a doubt. Its path ends as CF₃ (on 1 O and 2 Sr) + I (on 2 Sr), with the surface's Ti57–O89, Sr81–O89 and Sr86–O89 parted. It's to the lowest product found, which is at another bond or site than the path. The path's own is -3.68 eV in r²SCAN+rVV10. The lowest product also has Ti57–O89 and Sr83–O89 parted, which its energy includes. The lowest product found with no other bond of the gas parted is CF₃ (on 1 O and 3 Sr) + I (on 2 Sr).", "r²SCAN+rVV10": -4.11, "HSE06-D3(BJ)": -4.3, "rev-vdW-DF2": -3.7, "RPBE": -3.35, "ωB97M-V": -4.17}, {"member": "bare tetragonal SrTiO₃(001), TiO₂-ended", "note": "Its own record lists a doubt. Its path ends as CF₃ (on 1 O and 1 Ti) + I (on 1 Ti).", "r²SCAN+rVV10": -2.63, "HSE06-D3(BJ)": -2.81, "rev-vdW-DF2": -2.23, "RPBE": -1.45, "ωB97M-V": -2.67}, {"member": "bare zinc-blende ZnS(110)", "note": "Its path ends as CF₃ (on 1 S) + I (on 1 Zn).", "r²SCAN+rVV10": -1.0, "HSE06-D3(BJ)": -1.07, "rev-vdW-DF2": -0.82, "RPBE": 0.0}], "agreement": {"margin": 0.03, "all methods but RPBE": {"on_each_member's_sign": {"agree": 16, "disagree": 0}, "on_each_pair's_order": {"agree": 109, "disagree": 6, "too_close_to_tell": 5}}, "all methods": {"on_each_member's_sign": {"agree": 14, "disagree": 1, "too_close_to_tell": 1}, "on_each_pair's_order": {"agree": 103, "disagree": 11, "too_close_to_tell": 6}}, "HSE06-D3(BJ) against r²SCAN+rVV10": {"on_each_member's_sign": {"agree": 16, "disagree": 0}, "on_each_pair's_order": {"agree": 115, "disagree": 0, "too_close_to_tell": 5}, "mean_difference": -0.095, "mean_absolute_difference_as_percent_of_the_mean_size": 5.6, "mean_absolute_difference_in_changes_between_members_as_percent_of_their_mean_size": 11.3}, "rev-vdW-DF2 against r²SCAN+rVV10": {"on_each_member's_sign": {"agree": 16, "disagree": 0}, "on_each_pair's_order": {"agree": 110, "disagree": 5, "too_close_to_tell": 5}, "mean_difference": 0.362, "mean_absolute_difference_as_percent_of_the_mean_size": 13.9, "mean_absolute_difference_in_changes_between_members_as_percent_of_their_mean_size": 17.1}, "ωB97M-V against r²SCAN+rVV10": {"on_each_member's_sign": {"agree": 11, "disagree": 0}, "on_each_pair's_order": {"agree": 54, "disagree": 1}, "mean_difference": -0.103, "mean_absolute_difference_as_percent_of_the_mean_size": 4.0, "mean_absolute_difference_in_changes_between_members_as_percent_of_their_mean_size": 10.6}, "RPBE against r²SCAN+rVV10": {"on_each_member's_sign": {"agree": 14, "disagree": 1, "too_close_to_tell": 1}, "on_each_pair's_order": {"agree": 105, "disagree": 10, "too_close_to_tell": 5}, "mean_difference": 1.29, "mean_absolute_difference_as_percent_of_the_mean_size": 49.8, "mean_absolute_difference_in_changes_between_members_as_percent_of_their_mean_size": 38.8}}}]}